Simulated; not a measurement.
{"formula": "Cs3NbCl7", "space_group": "P4/mbm", "property": "refractive index and optical absorption", "method": {"name": "r²SCAN+rVV10 by independent particles, moved to HSE06's gap, without excitons, local fields, phonons or spin–orbit coupling", "program": "dft", "known_error": "We have no test on magnets, and in our tests on 54 other crystals with direct gaps over 1.2 eV, it missed the refractive index measured below the gap by 3% on average."}, "notes": ["The onsets share the error of HSE06's gap. In our one test on a magnet of a 4d or 5d metal HSE06's gap was about 2 eV wider than the measured one, and in 44 magnetic insulators of 3d metals it missed by 0.7 eV on average.", "The remaining notes are on the crystal's structure and ground state.", "Without a U, the gap in r²SCAN+rVV10 of a compound with moments on an open d shell can be several times too narrow.", "r²SCAN+rVV10 can choose the wrong magnetic order, or give one to a crystal that really has none."], "caution": "Some of these results are doubtful; see the notes after them.", "values": {"refractive_index_at_long_wavelengths": 1.76, "electronic_permittivity": 3.09, "refractive_index_at_589_nm": 1.8, "refractive_index_at_589_nm_by_polarisation": {"across c": 1.79, "along c": 1.81}, "birefringence_at_long_wavelengths": 0.017, "birefringence_at_589_nm": 0.018, "abbe_number": null, "onset_of_direct_absorption_at_1_per_μm_eV": 3.54, "onset_above_band_gap_eV": 1.98, "onset_of_direct_absorption_at_10_per_μm_eV": 4.43, "direct_absorption_at_589_nm_per_μm": 0, "efficiency_of_an_ideal_solar_cell_0.5_μm_thick_by_direct_absorption_percent": 0.8}, "structure": {"cell": {"a": 10.024, "c": 7.146}, "sites": [["Cs", "2a", 0, 0, 0], ["Cs", "4h", 0.1774, 0.6774, 0.5], ["Nb", "2d", 0, 0.5, 0], ["Cl", "2b", 0, 0, 0.5], ["Cl", "4g", 0.1714, 0.6714, 0], ["Cl", "8k", 0.3798, 0.8798, 0.2383]], "relaxed_in": "r²SCAN+rVV10", "starting_structure": "a calculated one from the Alexandria database"}, "ground_state": {"method": "r²SCAN+rVV10", "program": "dft", "energy_above_hull_meV_per_atom": 37, "magnetic_order": "ferromagnetic", "kind_of_order_is_decided_in_this_method": false}, "notes_on_the_results": {"notes": ["Every transition is moved up by 1.15 eV, which makes the least direct gap 1.58 eV, as in HSE06. That is also its band gap, to within 0.02 eV.", "The transition across r²SCAN+rVV10's least direct gap, at Γ, is forbidden or nearly so: its Kane energy 2|p|²/m is under 0.01 eV. The first transition at that point whose mean Kane energy is 1 eV or more lies 2.72 eV higher.", "Direct absorption that is under 1 per μm, but can still matter in a thick piece, begins at the least direct gap of 1.58 eV.", "Some polarisation reaches 1 per μm at 3.47 eV, and at 3.56 eV all of them do, a spread of 0.08 eV. By axis, it is first reached at 3.56 eV across c and 3.47 eV along c.", "Up to 9 eV, the mean ε₂, smoothed by 0.1 eV, has peaks of 2.7 at 5.0 eV, 1.0 at 6.4 eV and 3.0 at 7.5 eV.", "The mean index rises by 0.0350 from 656 to 486 nm, for an Abbe number of 22.8, which doesn't count, since the crystal absorbs at or near those wavelengths.", "Sunlight (AM1.5G) offers 26.7 mA/cm² above the band gap of 1.56 eV, of which a film 500 nm thick on a mirror, with no reflection at its front, absorbs 0.8. With only the radiative loss of a perfect absorber with that gap, a film's efficiency would be 0.8%. That is as uncertain as the absorption near the edge.", "The shift exceeds the gap that it corrects, so the strength of the absorption near the edge is uncertain. Where that absorption is strong, the index is uncertain too, even at long wavelengths. In a magnet one shift for all transitions is crude, and those within an ion's own shell, which colour many such crystals, are missing.", "The remaining notes are on the crystal's structure and ground state.", "The magnetic order is undecided, since the lowest states are too close to rank with confidence. The spins lie 7.1 Å or more apart and hardly couple, so they would be paramagnetic at all but the lowest temperatures.", "The gap depends on the order: in r²SCAN+rVV10 and on the same k-points, another state, with opposed spins and no net moment, has a gap that is 0.13 eV wider."]}, "run_times": {"this_property": ["HSE06 single point with band energies (22 atoms, 8 k-points, bands at 2 k-points, spin-polarised): 27 s on 32 vCPUs (Intel Xeon).", "r²SCAN+rVV10 single point with independent-particle optics (22 atoms, 72 k-points, 36-point k-mesh for the optics, 224 bands, k·p interpolation between the k-points, spin-polarised): 82 s on 16 vCPUs (Intel Xeon).", "r²SCAN+rVV10 single point with independent-particle optics (22 atoms, 72 k-points, 1 k-point for the optics, 39 empty bands, spin-polarised): 80 s on 16 vCPUs (Intel Xeon).", "Together these used 58 vCPU-minutes."]}}